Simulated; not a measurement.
{"series": "Ions by the loss of NMe2 from SiF(NMe2)ₙ, in the gas", "what_changes": "the number of NMe2 ligands, n", "about": "These values are gathered from the members' own records, and the series may have further members that aren't given here. A pair of members is compared in the methods that have both. The methods disagree on it if two put it in opposite orders, each by more than any stated margin, and it's otherwise too close to tell if one is within that margin. Signs are counted likewise. A percentage is null where the mean size is within the margin. Agreement between methods doesn't show that they're right.", "quantities": [{"quantity": "the threshold at 0 K of dissociative attachment, with the electron on what is lost, in eV", "methods_and_checks": ["A threshold is the least energy that an electron has to bring for the parts at rest, with no barrier or resonance calculated, and a negative one means that the step gives out energy. Single points in PySCF, in a triple-zeta basis with diffuse functions (quadruple zeta for CCSD(T)), on ωB97X-D3(BJ) structures, with a shared spin–orbit shift and, unless the value is vertical, zero-point energy. A member may never have been made. Each ion has the lowest form that any start reached. Other isomers weren't searched for, and may lie lower. Thresholds of attachment aren't checked against measurements."], "members": [{"member": "e⁻ + SiF(NMe2) → SiF + NMe2⁻", "ωB97M-V": 3.74, "PBE0-D3(BJ)": 3.63, "r²SCAN-D4": 3.57, "B2GP-PLYP-D3(BJ)": 3.71, "CCSD(T)": 3.71}, {"member": "e⁻ + SiF(NMe2)2 → SiF(NMe2) + NMe2⁻", "ωB97M-V": 1.26, "PBE0-D3(BJ)": 1.53, "r²SCAN-D4": 1.53, "B2GP-PLYP-D3(BJ)": 1.45, "CCSD(T)": 1.39}, {"member": "e⁻ + SiF(NMe2)3 → SiF(NMe2)2 + NMe2⁻", "ωB97M-V": 3.96, "PBE0-D3(BJ)": 3.72, "r²SCAN-D4": 3.56, "B2GP-PLYP-D3(BJ)": 3.86}], "agreement": {"margin": 0.05, "all methods": {"on_each_member's_sign": {"agree": 3, "disagree": 0}, "on_each_pair's_order": {"agree": 2, "disagree": 0, "too_close_to_tell": 1}}, "PBE0-D3(BJ) against ωB97M-V": {"on_each_member's_sign": {"agree": 3, "disagree": 0}, "on_each_pair's_order": {"agree": 3, "disagree": 0}, "mean_difference": -0.0267, "mean_absolute_difference_as_percent_of_the_mean_size": 6.9, "mean_absolute_difference_in_changes_between_members_as_percent_of_their_mean_size": 18.9}, "r²SCAN-D4 against ωB97M-V": {"on_each_member's_sign": {"agree": 3, "disagree": 0}, "on_each_pair's_order": {"agree": 2, "disagree": 0, "too_close_to_tell": 1}, "mean_difference": -0.1, "mean_absolute_difference_as_percent_of_the_mean_size": 9.4, "mean_absolute_difference_in_changes_between_members_as_percent_of_their_mean_size": 24.8}, "B2GP-PLYP-D3(BJ) against ωB97M-V": {"on_each_member's_sign": {"agree": 3, "disagree": 0}, "on_each_pair's_order": {"agree": 3, "disagree": 0}, "mean_difference": 0.02, "mean_absolute_difference_as_percent_of_the_mean_size": 3.6, "mean_absolute_difference_in_changes_between_members_as_percent_of_their_mean_size": 10.7}, "CCSD(T) against ωB97M-V": {"on_each_member's_sign": {"agree": 2, "disagree": 0}, "on_each_pair's_order": {"agree": 1, "disagree": 0}, "mean_difference": 0.05, "mean_absolute_difference_as_percent_of_the_mean_size": 3.2, "mean_absolute_difference_in_changes_between_members_as_percent_of_their_mean_size": 6.5}}}, {"quantity": "the threshold at 0 K of dissociative ionisation, in eV", "methods_and_checks": ["A threshold is the least energy that an electron has to bring for the parts at rest, with no barrier or resonance calculated, and a negative one means that the step gives out energy. Single points in PySCF, in a triple-zeta basis with diffuse functions (quadruple zeta for CCSD(T)), on ωB97X-D3(BJ) structures, with a shared spin–orbit shift and, unless the value is vertical, zero-point energy. A member may never have been made. Each ion has the lowest form that any start reached. Other isomers weren't searched for, and may lie lower. The check that follows covers only the members that are marked as within it. On 16 measured thresholds of dissociative ionisation (of halomethanes, three hydrides and three carbonyls), ωB97M-V is off by a mean of 0.25 eV (2.1%), which passes the limit of 3% that was set beforehand, as do its trends."], "members": [{"member": "e⁻ + SiF(NMe2) → SiF⁺ + NMe2 + 2 e⁻", "ωB97M-V": 11.37, "PBE0-D3(BJ)": 11.55, "r²SCAN-D4": 11.54, "B2GP-PLYP-D3(BJ)": 11.51, "CCSD(T)": 11.58}, {"member": "e⁻ + SiF(NMe2)2 → SiF(NMe2)⁺ + NMe2 + 2 e⁻", "ωB97M-V": 10.68, "PBE0-D3(BJ)": 10.68, "r²SCAN-D4": 10.54, "B2GP-PLYP-D3(BJ)": 10.68, "CCSD(T)": 10.8}, {"member": "e⁻ + SiF(NMe2)3 → SiF(NMe2)2⁺ + NMe2 + 2 e⁻", "ωB97M-V": 10.16, "PBE0-D3(BJ)": 10.05, "r²SCAN-D4": 9.92, "B2GP-PLYP-D3(BJ)": 10.09}], "agreement": {"margin": 0.05, "all methods": {"on_each_member's_sign": {"agree": 3, "disagree": 0}, "on_each_pair's_order": {"agree": 3, "disagree": 0}}, "PBE0-D3(BJ) against ωB97M-V": {"on_each_member's_sign": {"agree": 3, "disagree": 0}, "on_each_pair's_order": {"agree": 3, "disagree": 0}, "mean_difference": 0.0233, "mean_absolute_difference_as_percent_of_the_mean_size": 0.9, "mean_absolute_difference_in_changes_between_members_as_percent_of_their_mean_size": 24.0}, "r²SCAN-D4 against ωB97M-V": {"on_each_member's_sign": {"agree": 3, "disagree": 0}, "on_each_pair's_order": {"agree": 3, "disagree": 0}, "mean_difference": -0.07, "mean_absolute_difference_as_percent_of_the_mean_size": 1.7, "mean_absolute_difference_in_changes_between_members_as_percent_of_their_mean_size": 33.9}, "B2GP-PLYP-D3(BJ) against ωB97M-V": {"on_each_member's_sign": {"agree": 3, "disagree": 0}, "on_each_pair's_order": {"agree": 3, "disagree": 0}, "mean_difference": 0.0233, "mean_absolute_difference_as_percent_of_the_mean_size": 0.7, "mean_absolute_difference_in_changes_between_members_as_percent_of_their_mean_size": 17.4}, "CCSD(T) against ωB97M-V": {"on_each_member's_sign": {"agree": 2, "disagree": 0}, "on_each_pair's_order": {"agree": 1, "disagree": 0}, "mean_difference": 0.165, "mean_absolute_difference_as_percent_of_the_mean_size": 1.5, "mean_absolute_difference_in_changes_between_members_as_percent_of_their_mean_size": 13.0}}}, {"quantity": "the threshold at 0 K of dissociative attachment, with the electron on what remains, in eV", "methods_and_checks": ["A threshold is the least energy that an electron has to bring for the parts at rest, with no barrier or resonance calculated, and a negative one means that the step gives out energy. Single points in PySCF, in a triple-zeta basis with diffuse functions (quadruple zeta for CCSD(T)), on ωB97X-D3(BJ) structures, with a shared spin–orbit shift and, unless the value is vertical, zero-point energy. A member may never have been made. Each ion has the lowest form that any start reached. Other isomers weren't searched for, and may lie lower. Thresholds of attachment aren't checked against measurements."], "members": [{"member": "e⁻ + SiF(NMe2) → SiF⁻ + NMe2", "ωB97M-V": 3.47, "PBE0-D3(BJ)": 3.08, "r²SCAN-D4": 2.94, "B2GP-PLYP-D3(BJ)": 3.41, "CCSD(T)": 3.39}, {"member": "e⁻ + SiF(NMe2)3 → SiF(NMe2)2⁻ + NMe2", "ωB97M-V": 2.99, "PBE0-D3(BJ)": 2.93, "r²SCAN-D4": 2.81, "B2GP-PLYP-D3(BJ)": 3.11}], "agreement": {"margin": 0.05, "all methods": {"on_each_member's_sign": {"agree": 2, "disagree": 0}, "on_each_pair's_order": {"agree": 1, "disagree": 0}}, "PBE0-D3(BJ) against ωB97M-V": {"on_each_member's_sign": {"agree": 2, "disagree": 0}, "on_each_pair's_order": {"agree": 1, "disagree": 0}, "mean_difference": -0.225, "mean_absolute_difference_as_percent_of_the_mean_size": 7.0, "mean_absolute_difference_in_changes_between_members_as_percent_of_their_mean_size": 68.8}, "r²SCAN-D4 against ωB97M-V": {"on_each_member's_sign": {"agree": 2, "disagree": 0}, "on_each_pair's_order": {"agree": 1, "disagree": 0}, "mean_difference": -0.355, "mean_absolute_difference_as_percent_of_the_mean_size": 11.0, "mean_absolute_difference_in_changes_between_members_as_percent_of_their_mean_size": 72.9}, "B2GP-PLYP-D3(BJ) against ωB97M-V": {"on_each_member's_sign": {"agree": 2, "disagree": 0}, "on_each_pair's_order": {"agree": 1, "disagree": 0}, "mean_difference": 0.03, "mean_absolute_difference_as_percent_of_the_mean_size": 2.8, "mean_absolute_difference_in_changes_between_members_as_percent_of_their_mean_size": 37.5}}}]}